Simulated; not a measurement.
{"formula": "KAlW2O8", "space_group": "P-3m1", "property": "spin–orbit splittings at the band edges", "method": {"name": "r²SCAN with spin–orbit coupling", "program": "dft", "known_error": "In our tests on 11 semiconductors with no atom heavier than tellurium, r²SCAN's split-off energies were typically 5% under the measured ones (in Carrier and Wei, arXiv:cond-mat/0403409), while its gaps are usually too narrow, and its spin splittings have had only one test against measurement (Sakano et al., arXiv:1205.3005)."}, "notes": ["The bands, and so the gap, were made self-consistent with spin–orbit coupling, with no atom moved.", "The crystal has an inversion, which with time reversal keeps every level twofold, so no band's spins are split.", "The remaining notes are on the crystal's structure and ground state.", "In a wide-gap oxide of Ti, V, Nb, Ta, Mo or W, the gap in r²SCAN is typically 0 to 15% below the measured edge of absorption, by our tests."], "structure": {"cell": {"a": 5.571, "c": 7}, "sites": [["K", "1a", 0, 0, 0], ["Al", "1b", 0, 0, 0.5], ["W", "2d", "1/3", "2/3", 0.2612], ["O", "2d", "1/3", "2/3", 1.0126], ["O", "6i", 0.1576, 0.8424, 0.341]], "relaxed_in": "r²SCAN", "starting_structure": "a calculated one from the Open Quantum Materials Database"}, "values": {"r²SCAN_gap_without_the_coupling_eV": 5.2, "r²SCAN_gap_with_the_coupling_eV": 5.16, "valence_top_at": "Γ", "conduction_bottom_at": "Γ", "valence_spin_splitting_meV": 0, "valence_spin_splitting_coefficient_α_eV_Å": 0, "conduction_spin_splitting_meV": 0, "conduction_spin_splitting_coefficient_α_eV_Å": 0}, "ground_state": {"method": "r²SCAN", "program": "dft", "energy_above_hull_meV_per_atom": 11, "magnetic_order": "none"}, "notes_on_the_results": {"notes": ["Without the coupling, neither edge is a threefold level that lies clear of the other bands, so no split-off energy is given."]}, "run_times": {"this_property": ["r²SCAN+SOC single point with band energies (12 atoms, 4×4×4 k-mesh, with a search for the band edges over many further k-points): 5 s on 16 vCPUs (AMD EPYC)."]}}